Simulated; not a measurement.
{"formula": "As2O5", "space_group": "P2_12_12_1", "property": "point defect", "of": {"defect": "Si on As's site", "site": ["As", "4a", 0.1156, 0.0326, 0.284]}, "method": {"name": "DD-RSH-CAM supercell at one k-point, with the atoms held where r²SCAN left them after a search in PBEsol, and corrected for its size", "program": "VASP 6.6.1, with our DFT code for the band gap and the permittivities, and pydefect 0.10.1 for the correction", "known_error": "Four deep acceptors' levels were 0.4 to 1.2 eV deeper than measured."}, "notes": ["VASP then ran DD-RSH-CAM on four of the defect's structures and on the perfect cell, with the atoms held. Those are the states that were stable in r²SCAN or might become so, and the hybrid hasn't tested any other charge. The valence-band top is the perfect cell's highest level, moved by r²SCAN's step from its k-point to the true top, and the gap of 5.9 eV is DD-RSH-CAM's by our DFT code. DD-RSH-CAM's share of exact exchange falls from 100% at short range to 30% at long range, which is the inverse of the crystal's electronic permittivity, and is half way between at 0.3 Å.", "This Si has no valence electron left to give once the defect's charge is −1, so at +1 the further holes are on the host's atoms. Only the nearest neighbours are listed, so longer bonds may be left out.", "The remaining notes are on the crystal's structure and ground state.", "The gap in r²SCAN is typically 20 to 30% too narrow, by our tests."], "caution": "Some of these results are doubtful; see the notes after them.", "values": {"host_band_gap_eV": 5.91, "stable_charges": [1, 0, -1], "further_charges_may_be_stable": true, "transition_levels": [{"charges": "+1/0", "above_valence_band_eV": 0.73, "below_conduction_band_eV": 5.18}, {"charges": "0/-1", "above_valence_band_eV": 2.33, "below_conduction_band_eV": 3.59}]}, "structure": {"cell": {"a": 4.643, "b": 8.49, "c": 8.692}, "sites": [["As", "4a", 0.1156, 0.0326, 0.284], ["As", "4a", 0.1221, 0.6528, 0.902], ["O", "4a", 0.0492, 0.0049, 0.4748], ["O", "4a", 0.0965, 0.3161, 0.5408], ["O", "4a", 0.1392, 0.1088, 0.7538], ["O", "4a", 0.1755, 0.52, 0.3306], ["O", "4a", 0.2109, 0.2233, 0.2525]], "relaxed_in": "r²SCAN", "starting_structure": "a measured one from the Crystallography Open Database"}, "ground_state": {"method": "r²SCAN", "program": "our DFT code", "energy_above_hull_meV_per_atom": 0, "magnetic_order": "none"}, "notes_on_the_results": {"notes": ["Charges from +1 to −1 were calculated, in a supercell of 84 atoms whose images lie 9.7 Å apart. There, at one mean-value k-point, away from Γ, VASP relaxed 13 defect structures with PBEsol, and then, with r²SCAN, the best at each charge that the defect held. A relaxation stops, often at its first step in the second functional, once it is predicted to gain under 4 meV more in the first or 8 meV in the second, and that gain is counted. One that runs out of steps may have up to 50 meV left. The size correction (after Kumagai and Oba) uses a static permittivity of 7.9 to 10.5 by axis. Of two sites it is on the one that is lowest at a charge of −1, by 0.12 eV in PBEsol. Its other charges were started only there, and on another site its levels may differ.", "As the Fermi level rises through the gap, the defect's charge goes from +1 to 0, then −1. (+1/0) lies 0.73 eV above the valence-band top and 5.18 eV below the conduction-band bottom. (0/−1) lies 2.33 eV above the valence-band top and 3.59 eV below the conduction-band bottom.", "Counting from the valence-band top, the study from r²SCAN's energies, in HSE06's gap of 3.8 eV, has (0/−1) at 1.28 eV. That puts (0/−1) 2.49 eV below HSE06's conduction-band bottom. That study's energy at a charge of 0 isn't plain r²SCAN's, whose self-interaction tends to spread a carrier. The trapped hole's energy is taken from its orbital, as calculated in the same structure without that carrier.", "At a charge of −1, it has 4 O at 1.61 to 1.64 Å, where As had 4 O at 1.68 to 1.70 Å. At a charge of 0, with one unpaired electron and 79% of the atoms' spin on one O, it has 4 O at 1.59 to 1.69 Å, where As had 4 O at 1.68 to 1.70 Å. At a charge of +1, it has 4 O at 1.56 to 1.69 Å, where As had 4 O at 1.68 to 1.70 Å, and lies 0.3 Å off the site, and one O atom has moved 1.2 Å off its site.", "At a charge of 0, DD-RSH-CAM leaves a force of 1.8 eV/Å, net of any in the perfect cell, on an atom, so that state might gain up to some tenths of an eV by relaxing. With self-interaction taken out, the study in r²SCAN traps a hole 1.28 eV from the valence-band top, at a charge of 0. Methods can differ by half an eV or more on such a carrier, even on one structure.", "No starting structure put a second hole into the first one's distortion, so a state with two may lie lower than any here, which would deepen its level or add one.", "In the study in r²SCAN, the last hole at a charge of +1 is bound hardly more deeply, if at all, than one that traps itself in the perfect crystal, which gains 0.84 eV with its self-interaction avoided. So it may belong or pass to the host, and that charge may not be stable. In our tests on nine oxides of Zn, Cd or main-group metals, DD-RSH-CAM's gap was always wider than the measured one, by 0.7 eV on average. So this gap may be too wide, and levels may lie nearer one edge or both than is given."]}, "run_times": {"this_property": ["Our DFT code, r²SCAN DFPT permittivity and Born charges with their ground state (28 atoms, 54 k-points, further k-points of its own for the field's response): 74 s on 16 vCPUs (AMD EPYC).", "Our DFT code, RPA@r²SCAN dielectric matrix at one q-point with its ground state (28 atoms, 2 k-points, 1,429 empty bands, 150 eV screening cutoff): 36 s on 16 vCPUs (AMD EPYC).", "Our DFT code, DD-RSH-CAM single point (28 atoms, 45 k-points): 5.6 min on 16 vCPUs (AMD EPYC).", "Our DFT code, r²SCAN single point (28 atoms, 45 k-points): 20 s on 4 vCPUs (Intel Xeon).", "Our DFT code, HSE06 single point (28 atoms, 45 k-points): 86 s on 16 vCPUs (AMD EPYC).", "Our DFT code, r²SCAN single point with band energies (28 atoms, 72 k-points, bands at 4 k-points): 37 s on 4 vCPUs (Intel Xeon).", "Our DFT code, r²SCAN DFPT Γ-point phonons, permittivity and Born charges with their ground state (28 atoms, 54 k-points, further k-points of its own for the field's response): 2.8 min on 16 vCPUs (AMD EPYC).", "pydefect, finite-size charge corrections, 22 runs: 2 to 4 s each on 4 vCPUs (AMD EPYC), summing to 59 s.", "Its runs, timed or not, include those on the perfect crystal, and the semilocal search for the defect's structures."]}}